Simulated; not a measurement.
{"material": "amorphous Al₆₃Hf₃₇ oxide", "family": "optical oxide films and glasses", "design": {"base": "Al", "second": "Hf", "second_percent": 37, "third": null, "third_percent": 0, "fourth": null, "fourth_percent": 0}, "nominal_atomic_percent": {"Al": 23.46, "Hf": 13.78, "O": 62.76}, "method": "The learned potential PET-MAD-S 1.6 cooled 6 melts of about 102 atoms (starting temperature 4000 to 4300 K) at 88 to 95 K/ps, with its pressure corrected to DFT's, to 45% of their starting temperature, and then to 300 K in a few ps. r²SCAN+rVV10 then relaxed each glass's atoms and volume at 0 K. Springs kept the hot anions from pairing. So fast a quench leaves more disorder than a real glass has, and the composition may really crystallise or unmix. VASP then calculated the cells in r²SCAN+rVV10 at one k-point, without spin. A cell counts as relaxed if no force is over 0.15 eV/Å. A learned potential proposes how the ions follow a strain or a field, and directions in which it slides are pinned. That can leave one cell's modulus a fifth too high. The moduli are Voigt's averages, an upper bound. Neighbours are counted within 1.32 times the cation's usual distance to its three nearest anions, and their means are over the cations. The mean bond length averages each kind of bond's median. The formation energy is from the elements' crystals and molecules, whose runs had their own cutoff and k-meshes, with no correction. The electrons' responses are plain r²SCAN's. The spectrum is of independent electrons on a finer mesh, with the empty bands raised by HSE06's shift. Tauc's line is fitted where α is 30,000 to 200,000 per cm, and no gap is given where it ends well below the cells' lowest transitions. The index is at 633 nm, from ε∞ in a finite field, with that spectrum's dispersion.", "check_against_measurements": {"summary": "Against measurements on dense films and bulk glasses of oxides and oxynitrides, this method's mean error, and its root-mean-square error in a change, were: density 1% low and 5% (45 cases); Young's modulus 18% low and 21% (29 cases); index 1% high and 3% (34 cases); dielectric constant κ 3% low and 37% (76 cases); Tauc gap 13% low and 23% (31 cases, and 1 with no value). Over amorphous materials of all sorts, they were 1% high and 2% for 50 bond lengths, and 1% high and 13% for 53 coordination numbers. No formation energy or thermal conductivity was compared.", "properties": {"density": {"bar": "met", "least_change_taken_as_resolved": "12%"}, "Young's modulus": {"bar": "missed, with an error in a change of 21% (23% among films), against a bar of 11% and 64% for predicting no change", "least_change_taken_as_resolved": "26%"}, "refractive index": {"bar": "missed, with an error in a change of 4.1% among films, against a bar of 3.5% and 19% for predicting no change", "least_change_taken_as_resolved": "7%"}, "dielectric constant κ": {"bar": "missed, with an error in a change of 37% (45% among films), against a bar of 15% and 90% for predicting no change", "least_change_taken_as_resolved": "57%"}, "Tauc gap": {"bar": "missed, with an error in a change of 23%, against a bar of 9% and 39% for predicting no change", "least_change_taken_as_resolved": "26%"}, "mean bond length": {"bar": "missed, with an error in a change of 2.7% among films, against a bar of 2% and 22% for predicting no change", "least_change_taken_as_resolved": "4%"}, "mean coordination number": {"bar": "missed, with an error in a change of 13% (15% among films), against a bar of 10% and 69% for predicting no change", "least_change_taken_as_resolved": "17%"}}}, "density_g_per_cm3": {"mean": 6.01, "standard_error": 0.095, "cells": 6}, "youngs_modulus_gpa": {"mean": 161.721, "standard_error": 8.31, "cells": 6}, "refractive_index": {"mean": 1.843, "standard_error": 0.003, "cells": 4}, "static_dielectric_constant": {"mean": 11.501, "standard_error": 0.243, "cells": 4}, "tauc_gap_ev": {"mean": 5.876, "standard_error": 0.056, "cells": 4}, "mean_coordination": {"mean": 5.294, "standard_error": 0.062, "cells": 6}, "mean_bond_length_angstrom": {"mean": 1.944, "standard_error": 0.003, "cells": 6}, "formation_energy_ev_per_atom": {"mean": -3.424, "standard_error": 0.006, "cells": 6}, "reuss_lower_bound_on_youngs_modulus_gpa": 142.655, "neighbours": {"Al": {"O": {"number": 4.681, "median_distance_angstrom": 1.816}}, "Hf": {"O": {"number": 6.345, "median_distance_angstrom": 2.106}}, "O": {"Al": {"number": 1.755, "median_distance_angstrom": 1.816}, "Hf": {"number": 1.388, "median_distance_angstrom": 2.106}}}, "spectrum": {"note": "Near and below the gap it includes the defect states that so fast a quench leaves.", "photon_energy_ev": [4.9, 5.4, 5.9, 6.4, 6.9, 7.4, 7.9, 8.4, 8.9], "epsilon_2": [0.0, 0.001, 0.065, 0.275, 0.872, 1.746, 2.475, 3.034, 3.257]}, "notes_on_the_results": {"remarks": ["HSE06's highest filled and lowest empty levels at Γ, which may be a defect's, lie 5.54, 5.79, 5.45, 5.60 eV apart in the cells. It puts the six levels on each side of the gap 1.15 eV further apart, on average, than r²SCAN does.", "Tauc's line is fitted to the cells' mean r²SCAN spectrum of independent electrons, raised by that much, where α is 30,000 to 200,000 cm⁻¹. α first reaches 10,000 cm⁻¹ at 5.95 eV and 100,000 cm⁻¹ at 6.80 eV.", "The cells' own indices are 1.840, 1.845, 1.836, 1.851, and those cells' mean density is 5.873 g/cm³."]}, "run_times": ["melt and quench on the learned potential PET-MAD-S 1.6 (with VASP's single points, to correct its pressure), 3 runs (102 atoms): 5,782 to 7,829 s each on 4 vCPUs (AMD EPYC).", "r²SCAN+rVV10 relaxation in VASP, 6 runs (102 atoms): 198 to 1,092 s each on 16 vCPUs (AMD EPYC, Intel Xeon).", "r²SCAN response to a field in VASP, 4 runs (102 atoms): 1,119 to 1,566 s each on 16 vCPUs (AMD EPYC, Intel Xeon).", "r²SCAN+rVV10 force constants in VASP, 4 runs (102 atoms): 394 to 479 s each on 16 vCPUs (AMD EPYC, Intel Xeon).", "r²SCAN+rVV10 elastic constants in VASP, 6 runs (102 atoms): 579 to 1,401 s each on 16 vCPUs (Intel Xeon).", "HSE06 levels in VASP, 4 runs (102 atoms): 125 to 229 s each on 16 vCPUs (AMD EPYC).", "r²SCAN optical spectrum in VASP, 4 runs (102 atoms): 410 to 912 s each on 16 vCPUs (AMD EPYC, Intel Xeon).", "melt and quench on the learned potential PET-MAD-S 1.6, 3 runs (102 atoms): 8,857 to 9,044 s each on 4 vCPUs (AMD EPYC)."]}